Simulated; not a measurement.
{"formula": "K5CuAs2", "space_group": "P6_3/mmc", "property": "relaxed structure and formation energy", "method": {"name": "r²SCAN+rVV10", "program": "dft", "known_error": "On compounds with a large volume per atom in our tests, it missed measured formation enthalpies by 0.06 eV per atom and volumes by 1.7% on average. Its competing phases and elements may have used one too. Put on one zero, their energies agreed within 0.13 meV per atom in nine of ten, but about one magnetic run in fifty ended in another state."}, "notes": ["A learned potential took the relaxation's first steps, and DFT finished it. No distortion of lower symmetry was looked for, except any that an order of spins or orbitals brings, so the crystal may be unstable against one.", "The hull is built from a list of measured and predicted phases of these elements, in the same method. Most of those were relaxed by a learned potential and then loosely by DFT, which in a few left the potential's cell as it was.", "In our tests the cohesive energies of 22 transition metals missed by 0.4 eV per atom on average, and a compound carries its elements' errors in proportion.", "A label such as K1 counts that element's sites, in the structure's order.", "The formation energy is relative to bcc K, fcc Cu and grey As."], "caution": "Some of these results are doubtful; see the notes after them.", "values": {"formation_energy_eV_per_atom": -0.46, "energy_above_hull_meV_per_atom": 0, "cohesive_energy_eV_per_atom": 2.32, "band_gap_eV": 0.62, "gap_is_direct": false, "least_direct_gap_eV": 0.68, "density_g_per_cm3": 2.6, "volume_Å3_per_atom": 32.59, "magnetic_order": "none", "dimensions_of_bonding": 3, "is_polar": false, "nearest_neighbours_Å": {"Cu–As": 2.3, "K–Cu": 3.28, "K–As": 3.29}, "neighbours": {"K1": "3 Cu at 3.28 Å and 8 K (2 at 3.73 and 6 at 3.80 Å)", "K2": "3 As at 3.30 Å, 7 K (3 at 3.75, 3 at 3.80 and 1 at 3.83 Å) and 3 Cu at 3.80 Å", "K3": "4 As (1 at 3.29 and 3 at 3.58 Å) and 7 K (1 at 3.73, 3 at 3.75 and 3 at 3.77 Å) [KAs₄ tetrahedron, angles 105 to 113°]", "Cu": "2 As at 2.30 Å (180° apart) and 3 K at 3.28 Å", "As": "1 Cu at 2.30 Å and 7 K (1 at 3.29, 3 at 3.30 and 3 at 3.58 Å) [AsCuK₇ cube]"}, "lowest_mixture_of_other_formulas": [{"formula": "K3As", "space_group": "P6_3/mmc", "share_of_atoms": 0.5, "formation_energy_eV_per_atom": -0.468, "structure_is_from": "the Materials Project"}, {"formula": "K2CuAs", "space_group": "Cmcm", "share_of_atoms": 0.5, "formation_energy_eV_per_atom": -0.445, "structure_is_from": "the Materials Project"}], "energy_above_that_mixture_meV_per_atom": -3}, "measured": ["Measured: volume 29.38 Å³/atom (diffraction)."], "structure": {"cell": {"a": 5.686, "c": 18.625}, "sites": [["K", "2c", "1/3", "2/3", 0.25], ["K", "4e", 0, 0, 0.1472], ["K", "4f", "1/3", "2/3", 0.05], ["Cu", "2d", "1/3", "2/3", 0.75], ["As", "4f", "1/3", "2/3", 0.6266]], "relaxed_in": "r²SCAN+rVV10", "before_relaxation": {"source": "a calculated one from the Materials Project", "space_group": "P6_3/mmc", "cell": {"a": 5.74, "c": 18.711}, "sites": [["K", "2c", "1/3", "2/3", 0.25], ["K", "4e", 0, 0, 0.1455], ["K", "4f", "1/3", "2/3", 0.0497], ["Cu", "2d", "1/3", "2/3", 0.75], ["As", "4f", "1/3", "2/3", 0.6268]]}}, "notes_on_the_results": {"notes": ["With a gap as narrow as this crystal's, r²SCAN+rVV10 can put the wrong valley lowest, as it does in Ge.", "In a separate calculation of its elastic constants at 0 K, a strain lowered the structure's energy, so it came out mechanically unstable. These values are for it undistorted.", "Another structure of this formula, one built by analogy with a form of K₅CuSb₂, in space group R-3m, lies 2 meV per atom below the crystal, which counts as a tie, and its volume is about 8% smaller.", "The relaxed crystal is itself among the listed phases, one from the Materials Project, and the Materials Project or the COD lists a sample in its space group.", "No moments survive from a start with parallel spins.", "The band gap is indirect, from M to Γ. The least direct gap lies at Γ.", "At its size, the gap in r²SCAN+rVV10 is typically 20 to 40% too narrow, by our tests, and can be under half the real one."]}, "run_times": {"relaxation_and_ground_state": ["The learned potential PET-MAD, first guess at the structure, which DFT may not use (16 atoms): 11 s on 4 vCPUs (AMD EPYC).", "r²SCAN+rVV10 single point, 3 runs (16 atoms): from 16 s (98 k-points) to 30 s (32 k-points, spin-polarised) on 4 vCPUs (AMD EPYC), summing to 72 s.", "r²SCAN+rVV10 relaxation (16 atoms, 50 k-points, 5 steps): 12 s on 16 vCPUs (Intel Xeon).", "r²SCAN+rVV10 single point with band energies (16 atoms, 72 k-points, bands at 47 k-points): 15 s on 16 vCPUs (AMD EPYC).", "r²SCAN+rVV10 single point with band energies (16 atoms, 72 k-points, bands at 8 k-points): 20 s on 4 vCPUs (AMD EPYC).", "Together these used 14 vCPU-minutes."]}}